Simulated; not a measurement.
{"formula": "C9H14N2O6", "space_group": "P2_1", "property": "refractive index and optical absorption", "method": {"name": "r²SCAN+rVV10 by independent particles, moved to HSE06's gap, without excitons, local fields, phonons or spin–orbit coupling", "program": "dft", "known_error": "In our tests on three crystals of molecules or rare-gas atoms the refractive index was 6 to 9% too high, partly because their relaxed cells are denser than the measured ones."}, "notes": ["Local fields, which are strong in a molecule or a molecular ion, would lower the index most along its bonds, and can halve the birefringence, though they hardly changed a carbonate's.", "The onsets rest on HSE06's gap, which is too narrow in such crystals, and leave out excitons, which lower a real edge and so take back much of that error, or reverse it. In our two tests, that gap lay 0.3 and 0.4 eV above the measured edge of absorption.", "Coordinates of k are in the reciprocal axes of the conventional cell.", "The remaining notes are on the crystal's structure and ground state.", "In a crystal of molecules, the gap in r²SCAN+rVV10 was typically 35 to 45% narrower than by G₀W₀ in our tests."], "values": {"refractive_index_at_long_wavelengths": 1.63, "electronic_permittivity": 2.65, "refractive_index_at_589_nm": 1.65, "refractive_index_at_589_nm_by_polarisation": {"along b": 1.52, "at 8° from a": 1.69, "nearly perpendicular to the ab plane": 1.72}, "birefringence_at_long_wavelengths": 0.194, "birefringence_at_589_nm": 0.208, "abbe_number": 47, "onset_of_direct_absorption_at_1_per_μm_eV": 5.75, "onset_above_band_gap_eV": 0.0, "onset_of_direct_absorption_at_10_per_μm_eV": 5.97, "direct_absorption_at_589_nm_per_μm": 0, "efficiency_of_an_ideal_solar_cell_0.5_μm_thick_by_direct_absorption_percent": 0.0}, "structure": {"cell": {"a": 7.57, "b": 6.807, "c": 10.41, "beta": 103.92}, "sites": [["C", "2a", 0.013, 0, 0.0386], ["C", "2a", 0.0112, 0.9502, 0.5845], ["C", "2a", 0.0227, 0.4807, 0.5482], ["C", "2a", 0.218, 0.0397, 0.0833], ["C", "2a", 0.2766, 0.9587, 0.5295], ["C", "2a", 0.2947, 0.8912, 0.7654], ["C", "2a", 0.3183, 0.8427, 0.115], ["C", "2a", 0.4743, 0.9543, 0.5409], ["C", "2a", 0.4781, 0.3813, 0.8465], ["H", "2a", 0.0779, 0.4344, 0.3497], ["H", "2a", 0.1482, 0.4891, 0.6233], ["H", "2a", 0.1636, 1.0088, 0.3281], ["H", "2a", 0.177, 0.6462, 0.1784], ["H", "2a", 0.1961, 0.8917, 0.8259], ["H", "2a", 0.2032, 0.2832, 0.1701], ["H", "2a", 0.2613, 0.1097, 0.0013], ["H", "2a", 0.2891, 0.7539, 0.0248], ["H", "2a", 0.2747, 0.4639, 0.9172], ["H", "2a", 0.3996, 0.0008, 0.8004], ["H", "2a", 0.3584, 0.7471, 0.7688], ["H", "2a", 0.4664, 0.3242, 0.4035], ["H", "2a", 0.4615, 0.5824, 0.4031], ["H", "2a", 0.5023, 0.95, 0.443], ["O", "2a", 0.048, 0.4612, 0.0829], ["O", "2a", 0.0773, 0.5056, 0.875], ["O", "2a", 0.2643, 0.1579, 0.1984], ["O", "2a", 0.267, 0.7448, 0.2194], ["O", "2a", 0.3863, 0.3591, 0.7341], ["O", "2a", 0.415, 0.4409, 0.9471], ["N", "2a", 0.1433, 0.986, 0.4208], ["N", "2a", 0.1973, 0.9361, 0.6306]], "relaxed_in": "r²SCAN+rVV10", "starting_structure": "a measured one from the Crystallography Open Database"}, "ground_state": {"method": "r²SCAN+rVV10", "program": "dft", "energy_above_hull_meV_per_atom": 175, "magnetic_order": "none"}, "notes_on_the_results": {"notes": ["Every transition is moved up by 0.98 eV, which makes the least direct gap 5.75 eV, as in HSE06. That is also its band gap.", "The transition across r²SCAN+rVV10's least direct gap, at the zone-boundary point k = (0.5, 0, 0), is weak: its Kane energy 2|p|²/m is 0.80 eV, as a mean over polarisations. The first transition at that point whose mean Kane energy is 1 eV or more lies 0.88 eV higher.", "Some polarisation reaches 1 per μm at 5.75 eV, and at 5.92 eV all of them do, a spread of 0.16 eV. The first polarisation lies at 3° from a and the last perpendicular to the ab plane, 88° apart.", "Up to 13 eV, the mean ε₂, smoothed by 0.1 eV, has peaks of 1.4 at 6.4 eV, 2.2 at 7.1 eV, 2.6 at 7.9 eV and 1.4 at 10.1 eV."]}, "run_times": {"this_property": ["HSE06 single point with band energies (62 atoms, 12 k-points, bands at 8 k-points): 51 s on 16 vCPUs (AMD EPYC).", "r²SCAN+rVV10 single point with independent-particle optics (62 atoms, 36 k-points, 18-point k-mesh for the optics, 232 bands, k·p interpolation between the k-points): 37 s on 16 vCPUs (AMD EPYC).", "r²SCAN+rVV10 single point with independent-particle optics (62 atoms, 36 k-points, 1 k-point for the optics, 95 empty bands): 38 s on 16 vCPUs (AMD EPYC).", "Together these used 34 vCPU-minutes."]}}